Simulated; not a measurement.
{"material": "amorphous SiO₂/largely crystalline HfO₂ with an oxide layer of 50% Cs and 50% Sc", "family": "dipole layers between amorphous silica and largely crystalline hafnia", "design": {"dopant": "Cs", "codopant": "Sc", "share": 50}, "added_cations_1e14_per_cm2": {"Cs": 3.63, "Sc": 3.63}, "method": "Learned potentials made this structure. NEP89 quenched the two films, and PET-MAD relaxed them, and then, with every mass set to 25 u, melted the middle of the stack at 5000 K, held it at 3200 K for 4.5 ps, cooled it to 1400 K in 9 ps and then to 100 K, and relaxed it. r²SCAN at 500 eV (PAW, Γ point, dipole correction) then relaxed it for up to 12 steps, towards 0.12 eV/Å. Atoms tagged 0 stayed where the potentials put them, and those tagged 2 moved as one body. The undoped stacks' and crystalline oxides' values were calculated beforehand in the DFT code, with the same PAW files. A threshold shift is the vacuum step of a blank, which is the same stack with a layer of HfO₂, less this stack's.", "check_against_measurements": "This method missed its check: for six elements, differences between mean shifts were 0.32 V off, where 0.25 was allowed and predicting no change gives 0.44. That supports a large change's direction, and not its size. The other quantities are unchecked. No measured shift was compared for Cs. Measured with Sc alone, in other stacks: −0.05 V for a whole film of its oxide, with fixed charge taken out (Adachi et al., ECS Transactions 11(4), 157, 2007).", "limits": "There is no silicon channel, gate metal or fixed charge, and the layer was put at the interface by hand. The potentials have no explicit long-range electrostatics. PET-MAD's energies favour large dipoles more than r²SCAN's do, so it probably exaggerates differences between layers. The slab's free faces can set its gap. The melt's height is fixed by an assumed volume for each oxide, which the added thickness mostly repeats.", "note": "This is one small glass. Its step scatters from glass to glass by 0.6 to 1.2 V, depending on the layer, so only the mean of many is a prediction. A state's shares are as the DFT code divides it among the atoms, and another division would give other shares.", "zero_of_the_shifts": "The blank only adds HfO₂ to HfO₂, which should shift nothing, yet its vacuum step lies 0.26 ± 0.05 V from that of the stack with no layer, for an unknown cause. So the zero of these shifts is unsure by about that much, and those from the blank were mostly more negative than the measured ones.", "threshold_shift_of_all_cells_V": {"mean": -1.004, "standard_error": 0.094, "cells": 127, "mean_from_the_stack_with_no_layer": -0.738}, "r2SCAN": {"vacuum_step_hafnia_less_silica_eV": -1.941, "slab_gap_eV": 4.158, "highest_filled_state_shares": {"O": 0.93, "Si": 0.0, "Hf": 0.04, "Cs": 0.0, "Sc": 0.02}, "lowest_empty_state_shares": {"O": 0.39, "Si": 0.0, "Hf": 0.61, "Cs": 0.0, "Sc": 0.0}, "threshold_shift_V": 1.193, "largest_force_left_eV_per_angstrom": 0.521, "dopants": {"Cs": {"effective_coordination_number": 6.44, "oxygen_bond_angstrom": 3.162, "share_of_its_oxygens_on_Si": 0.58, "share_of_its_oxygens_on_Hf": 0.42}, "Sc": {"effective_coordination_number": 4.68, "oxygen_bond_angstrom": 2.039, "share_of_its_oxygens_on_Si": 0.21, "share_of_its_oxygens_on_Hf": 0.74}}, "Si_O_Si_bridges": 46, "oxygens_on_one_Si": 5, "O_O_bonds": 0}, "structure_from_the_learned_potentials": {"cell_angstrom": [10.5, 10.5, 29.0], "elements": "O Si Si O Si Si O O O O O O O O Si Si O Si O O Si O Si O O O O O O O O O Si Si Si Si O Si O O O O O O O O O Si Si Si O O Si O Si Si Si O O Si O Si O O O O O O O O Si O O O O Hf O Hf Hf O O Hf O O Hf O O O O O O O O O Hf O O O O Hf Hf O Hf Hf Hf O O Hf O Hf O O Hf Hf Hf O Hf O Hf Hf O Hf O O O O O O O O O O O O Hf O O Hf O O Hf Hf O O O Cs O O Cs O Sc O O Sc Cs Sc Cs Sc O O", "tags": "0011110101001001111010101000011110000011100111111000010001011110000010012121122121112112222211121212122112222122222112121111111221211112222112121111111111111111", "positions_angstrom": [[3.792, 8.636, 7.438], [7.759, 6.128, 5.705], [9.286, 1.036, 9.064], [3.211, 8.649, 11.535], [0.043, 8.721, 8.702], [2.03, 9.598, 10.901], [2.529, 9.743, 5.509], [4.098, 5.36, 9.638], [0.84, 8.974, 7.312], [9.717, 7.311, 8.836], [9.82, 1.981, 7.841], [0.315, 0.647, 5.821], [1.03, 8.664, 9.994], [5.934, 2.507, 5.415], [5.158, 8.145, 8.179], [6.207, 0.438, 12.105], [8.11, 3.241, 11.39], [3.152, 1.292, 8.882], [3.311, 1.812, 12.169], [5.305, 6.587, 7.797], [0.444, 3.227, 13.349], [7.894, 6.068, 7.316], [4.819, 5.367, 11.082], [7.062, 10.428, 5.369], [6.391, 3.215, 9.325], [6.581, 5.103, 5.257], [7.075, 1.338, 7.567], [5.059, 8.904, 5.132], [7.426, 7.683, 5.296], [5.178, 8.366, 9.754], [1.252, 10.098, 12.205], [5.649, 1.026, 10.659], [7.382, 4.078, 10.229], [0.003, 4.905, 5.844], [1.467, 10.311, 6.594], [2.9, 5.617, 5.638], [6.392, 8.9, 7.437], [5.436, 4.038, 5.722], [3.911, 4.276, 11.844], [4.806, 6.794, 11.878], [10.026, 1.465, 10.467], [0.161, 3.307, 5.691], [8.515, 2.015, 5.518], [6.425, 5.142, 11.01], [9.766, 2.178, 12.9], [9.517, 9.955, 8.792], [2.815, 2.693, 9.758], [8.858, 1.793, 11.596], [6.225, 1.572, 9.041], [7.073, 1.446, 5.948], [10.377, 5.223, 7.443], [4.625, 1.343, 8.146], [3.629, 8.592, 5.802], [8.591, 4.975, 9.533], [6.535, 8.962, 5.798], [9.963, 1.967, 6.221], [4.356, 5.309, 8.062], [10.277, 4.486, 14.142], [9.2, 5.596, 5.123], [2.815, 3.093, 11.377], [2.844, 0.099, 9.947], [4.775, 8.338, 11.311], [7.809, 1.203, 9.691], [1.372, 5.433, 5.17], [4.016, 4.548, 5.051], [2.956, 5.472, 7.264], [5.168, 4.098, 7.338], [2.117, 0.875, 7.667], [1.361, 2.32, 14.292], [3.246, 7.139, 5.23], [9.157, 5.873, 8.296], [7.858, 0.621, 12.185], [4.349, 7.383, 23.949], [2.919, 6.74, 18.031], [0.852, 10.197, 23.904], [6.367, 10.287, 19.803], [4.412, 9.398, 20.124], [0.851, 3.578, 22.414], [4.352, 8.829, 22.427], [9.554, 8.613, 18.21], [6.103, 4.992, 21.932], [2.612, 5.425, 19.626], [7.836, 3.701, 20.196], [5.781, 1.554, 19.105], [4.35, 3.577, 22.416], [2.48, 9.191, 18.349], [0.564, 0.93, 19.68], [6.103, 10.242, 21.942], [0.85, 4.943, 23.889], [7.849, 10.197, 23.903], [7.853, 4.944, 23.889], [2.601, 4.991, 21.933], [6.461, 9.019, 18.286], [8.336, 6.28, 16.535], [2.366, 10.358, 19.928], [7.848, 2.139, 23.945], [5.872, 6.617, 18.046], [7.848, 7.384, 23.948], [7.018, 1.61, 16.545], [6.1, 6.239, 23.519], [5.288, 0.731, 15.65], [4.349, 2.137, 23.947], [0.851, 8.831, 22.429], [1.046, 2.517, 18.464], [7.46, 2.464, 18.323], [2.602, 2.463, 22.132], [9.601, 7.716, 22.137], [7.851, 8.83, 22.428], [9.6, 10.243, 21.947], [4.428, 8.064, 18.439], [6.1, 7.716, 22.136], [2.6, 10.244, 21.945], [9.6, 6.238, 23.519], [9.599, 0.996, 23.528], [2.6, 6.239, 23.519], [0.872, 8.985, 20.369], [9.63, 4.887, 19.806], [0.851, 2.139, 23.944], [9.632, 9.918, 19.782], [6.1, 0.992, 23.526], [0.706, 6.263, 16.373], [7.81, 7.446, 18.044], [4.366, 6.563, 20.055], [6.076, 3.966, 18.132], [0.789, 3.717, 20.283], [4.278, 2.16, 16.412], [9.655, 3.663, 18.02], [9.6, 2.464, 22.134], [4.355, 10.195, 23.901], [4.51, 9.726, 16.882], [4.352, 4.943, 23.889], [8.002, 6.201, 19.572], [0.65, 6.171, 19.358], [4.343, 3.972, 20.179], [2.448, 10.465, 16.654], [9.602, 4.991, 21.932], [6.099, 2.464, 22.133], [7.849, 3.578, 22.415], [2.601, 7.717, 22.137], [2.895, 1.377, 18.756], [5.982, 5.273, 19.722], [2.601, 0.994, 23.527], [7.898, 9.008, 20.395], [0.851, 7.383, 23.948], [2.509, 3.948, 18.228], [9.734, 6.644, 11.885], [0.983, 1.361, 16.892], [5.774, 0.91, 13.632], [9.336, 0.147, 15.146], [3.36, 0.074, 14.843], [4.289, 2.815, 18.356], [5.785, 9.313, 12.106], [1.276, 9.031, 16.121], [1.024, 7.665, 17.694], [2.569, 7.206, 14.283], [2.273, 0.839, 13.413], [5.863, 4.589, 15.2], [9.864, 5.055, 16.097], [8.225, 0.812, 19.239], [1.362, 3.668, 11.993]]}, "structure_after_r2SCAN": {"cell_angstrom": [10.5, 10.5, 29.0], "elements": "O Si Si O Si Si O O O O O O O O Si Si O Si O O Si O Si O O O O O O O O O Si Si Si Si O Si O O O O O O O O O Si Si Si O O Si O Si Si Si O O Si O Si O O O O O O O O Si O O O O Hf O Hf Hf O O Hf O O Hf O O O O O O O O O Hf O O O O Hf Hf O Hf Hf Hf O O Hf O Hf O O Hf Hf Hf O Hf O Hf Hf O Hf O O O O O O O O O O O O Hf O O Hf O O Hf Hf O O O Cs O O Cs O Sc O O Sc Cs Sc Cs Sc O O", "tags": "0011110101001001111010101000011110000011100111111000010001011110000010012121122121112112222211121212122112222122222112121111111221211112222112121111111111111111", "positions_angstrom": [[3.792, 8.636, 7.438], [7.759, 6.128, 5.705], [9.314, 0.958, 8.968], [3.097, 8.556, 11.485], [0.004, 8.741, 8.686], [1.995, 9.662, 10.986], [2.529, 9.743, 5.509], [4.117, 5.299, 9.632], [0.84, 8.974, 7.312], [9.747, 7.294, 8.85], [9.82, 1.981, 7.841], [0.315, 0.647, 5.821], [0.891, 8.854, 10.043], [5.934, 2.507, 5.415], [5.158, 8.145, 8.179], [6.294, 0.212, 11.844], [8.168, 3.102, 11.355], [3.166, 1.234, 8.881], [3.172, 1.79, 12.336], [5.305, 6.587, 7.797], [0.28, 3.167, 12.983], [7.894, 6.068, 7.316], [4.836, 5.262, 11.065], [7.062, 10.428, 5.369], [6.359, 3.187, 9.362], [6.581, 5.103, 5.257], [7.075, 1.338, 7.567], [5.059, 8.904, 5.132], [7.426, 7.683, 5.296], [5.112, 8.322, 9.752], [1.291, 10.207, 12.315], [5.701, 0.808, 10.444], [7.421, 4.011, 10.245], [0.003, 4.905, 5.844], [1.467, 10.311, 6.594], [2.9, 5.617, 5.638], [6.392, 8.9, 7.437], [5.436, 4.038, 5.722], [3.949, 4.131, 11.798], [4.731, 6.688, 11.831], [10.139, 1.234, 10.347], [0.161, 3.307, 5.691], [8.515, 2.015, 5.518], [6.446, 5.026, 11.088], [9.805, 1.871, 12.708], [9.366, 9.887, 8.593], [2.882, 2.621, 9.754], [8.858, 1.571, 11.362], [6.201, 1.567, 8.985], [7.073, 1.446, 5.948], [10.377, 5.223, 7.443], [4.625, 1.343, 8.146], [3.629, 8.592, 5.802], [8.586, 4.956, 9.53], [6.535, 8.962, 5.798], [9.963, 1.967, 6.221], [4.356, 5.309, 8.062], [9.897, 4.422, 13.491], [9.2, 5.596, 5.123], [2.813, 2.978, 11.353], [2.86, 0.08, 9.981], [4.655, 8.232, 11.296], [7.907, 1.304, 9.674], [1.372, 5.433, 5.17], [4.016, 4.548, 5.051], [2.956, 5.472, 7.264], [5.168, 4.098, 7.338], [2.117, 0.875, 7.667], [1.148, 2.717, 14.294], [3.246, 7.139, 5.23], [9.157, 5.873, 8.296], [7.948, 0.29, 11.919], [4.743, 6.398, 23.24], [3.303, 5.756, 17.388], [1.246, 9.212, 23.195], [6.736, 9.355, 19.109], [4.78, 8.458, 19.449], [1.245, 2.592, 21.705], [4.746, 7.844, 21.718], [9.944, 7.692, 17.54], [6.497, 4.007, 21.224], [3.011, 4.463, 18.993], [8.251, 2.735, 19.546], [6.128, 0.615, 18.451], [4.744, 2.591, 21.708], [2.867, 8.181, 17.726], [0.919, -0.07, 18.732], [6.497, 9.257, 21.234], [1.244, 3.958, 23.18], [8.243, 9.212, 23.195], [8.247, 3.959, 23.18], [2.995, 4.006, 21.224], [6.765, 8.119, 17.572], [8.604, 5.47, 15.926], [2.739, 9.429, 19.213], [8.242, 1.154, 23.236], [6.259, 5.686, 17.463], [8.242, 6.399, 23.239], [7.384, 0.701, 15.931], [6.494, 5.254, 22.81], [5.515, 0.097, 15.06], [4.743, 1.152, 23.238], [1.245, 7.846, 21.721], [1.439, 1.56, 17.597], [7.854, 1.538, 17.665], [2.996, 1.477, 21.423], [9.995, 6.731, 21.429], [8.245, 7.845, 21.719], [9.994, 9.258, 21.239], [4.797, 7.088, 17.818], [6.494, 6.731, 21.428], [2.994, 9.258, 21.236], [9.994, 5.252, 22.81], [9.993, 0.01, 22.82], [2.994, 5.254, 22.81], [1.247, 8.068, 19.669], [10.053, 3.89, 19.116], [1.245, 1.154, 23.235], [9.991, 8.985, 19.091], [6.494, 0.006, 22.817], [0.924, 5.122, 16.164], [8.162, 6.565, 17.45], [4.745, 5.635, 19.428], [6.5, 3.045, 17.515], [1.148, 2.642, 19.538], [4.694, 1.615, 15.798], [9.948, 2.623, 17.326], [9.994, 1.479, 21.425], [4.749, 9.21, 23.192], [4.808, 8.843, 16.126], [4.746, 3.958, 23.181], [8.433, 5.215, 18.892], [1.091, 5.225, 18.924], [4.727, 3.041, 19.523], [2.794, 9.309, 15.94], [9.996, 4.006, 21.223], [6.493, 1.478, 21.424], [8.243, 2.593, 21.706], [2.995, 6.732, 21.428], [3.247, 0.423, 17.982], [6.412, 4.339, 19.063], [2.995, 0.009, 22.818], [8.261, 8.006, 19.665], [1.245, 6.398, 23.239], [2.858, 3.003, 17.565], [10.001, 6.762, 11.903], [1.492, 0.439, 15.892], [5.902, 0.882, 13.256], [9.529, -0.851, 14.497], [3.569, -0.375, 14.284], [4.673, 1.921, 17.746], [5.767, 9.149, 12.047], [1.678, 7.828, 15.459], [1.35, 6.681, 17.198], [3.087, 5.318, 14.408], [2.139, 0.926, 13.718], [6.621, 3.658, 14.246], [10.033, 4.149, 15.533], [8.567, -0.137, 18.604], [1.318, 3.588, 11.753]]}, "run_times": ["melt and quench of 2 cells with the learned potential PET-MAD, 64 runs (160 atoms): 2,066 to 4,854 s each on 4 vCPUs (AMD EPYC, Intel Xeon).", "r²SCAN relaxation, 127 runs (160 atoms): 124 to 1,353 s each on 16 vCPUs (AMD EPYC, Intel Xeon).", "HSE06 single point, 4 runs (160 atoms): 469 to 1,361 s each on 16 vCPUs (AMD EPYC, Intel Xeon)."]}